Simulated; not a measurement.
{"conductor": "Mo (bcc)", "grain_boundary": "asymmetric 52.2° boundary (3 -4 0)/(2 -11 10) (Σ75)", "guest": "C", "series": ["One C atom in each repeat of the asymmetric 52.2° boundary (3 -4 0)/(2 -11 10) (Σ75) of Mo (bcc)"], "method_of_the_energies": "Plane-wave PAW DFT in our DFT code, at 0 K, without vibrations or spin–orbit coupling. The periodic cell has 296 atoms, and two boundaries about 16 Å apart, which an inversion makes alike. r²SCAN relaxed its atoms (to 0.015 eV/Å, on a coarser mesh, and without the program's test for saddles) and its third vector. The energies are single points on a mesh of 14 k-points in the whole zone, in a single layer along the normal, with a Gaussian smearing of 0.15 eV extrapolated to none, and with the search for lower electronic states on. Those in PBEsol and RPBE are on r²SCAN's structures, scaled evenly to each method's own bulk volume. The plane waves fade out smoothly around 540 eV in r²SCAN, 510 eV in PBEsol and 510 eV in RPBE. The segregation energy is the cost of moving the guest to the boundary from the perfect crystal, so a negative one favours the boundary. In the perfect crystal the guest has the lowest of 2 forms that r²SCAN relaxed, in holes that a learned potential proposed or in an atom's place. That cell is fixed, and has 144 sites and 64 k-points. Any of the host's atoms that are gained or lost count at the bulk's energy. The clean boundary has the same cutoffs and k-points.", "method_of_the_resistance": "Landauer transmission at zero bias between two semi-infinite perfect crystals, from plane-wave PAW DFT in our DFT code, in r²SCAN, PBEsol and LAK (the meta-GGA of Lebeda, Aschebrock and Kümmel), all on one structure. The junction's potential comes from a slab of 437 atoms, with about 15 Å or more of each crystal, k-points that span 38 Å or more, a Gaussian smearing of 0.1 eV and no search for lower electronic states. Each crystal's potential comes from a bulk run of its own. The plane waves fade out smoothly around 540 eV in r²SCAN, 510 eV in PBEsol and 570 eV in LAK. The conductance per area, G, is averaged over the electrons' energies at 300 K, with the atoms at rest, and is summed over 32 inequivalent k-points in r²SCAN, on a fixed mesh of 10×6. With G₁ and G₂ the perfect crystals' ballistic conductances, the specific resistance is 1/G − (1/G₁ + 1/G₂)/2, a formula that takes the arriving electrons' directions to be randomised. 1 fΩ m² is 10⁻¹⁵ Ω m². The junction is one boundary of the periodic cell, cut midway to the next on each side, and not relaxed again. The program's second, refined self-consistent run was left out.", "structure_found_by": "The clean boundary is the lowest that r²SCAN relaxed after a search on learned potentials. The learned potential PET-MAD relaxed one C atom in each of 250 of the boundary's holes, which gave 140 unlike sites that lie within 4 Å of its plane and beside a disturbed atom. This series takes that potential's three lowest, and others spread evenly over its ranks. This one was number 57 from the lowest, and r²SCAN relaxed it, with no annealing. The guests repeat with the cell.", "tests": "For three lone O and C atoms at such boundaries in Ru and Cu, finer meshes at the boundary changed the segregation energy by at most 0.025 eV (2.5%). A finer sum over k-points, with 15 Å of each crystal in place of 11, changed the added resistance by at most 3% of itself. Thicker grains weren't tested with a guest. Without one, grains about 1.7 times as thick changed the resistance by 7% in MoSi2, by 4% in Cu and by under 2% in seven other conductors. On 15 ordered grain boundaries in 11 conductors, 25 Å of each crystal in the slab changed the resistance by at most 0.5%. As a second code, SIESTA with TBtrans repeated 21 of our smaller general boundaries and faults in PBEsol, on the same structures and by the same formula. Of those, 9 had guests, and all were drawn at random. Our DFT code's whole resistance differed from SIESTA's by a median 0.9%, and by at most 19%.", "lab_check": "We found no usable measurement of what a known amount of an impurity adds to a boundary's resistance. On elemental metals' clean boundaries this method missed its lab check, as in earlier studies, since real polycrystals resisted up to several times as much. These energies haven't been compared with measurements.", "geometry": {"chosen": "At random, from the boundaries with unlike planes on the two sides that fit a small periodic cell, are turned by over 15° and lie over 10° from a symmetric one, leaving out those near Σ3 to Σ11. It stands for a general boundary, but isn't a draw from a real film's.", "lower grain": {"plane": "(3 -4 0)", "along_x": "[0 0 -1]"}, "upper grain": {"plane": "(2 -11 10)", "along_x": "[-1 -2 -2]"}, "disorientation_deg": 52.2, "that_smallest_equivalent_rotation's_axis_from_the_boundary's_normal_deg": 90, "sigma": 75, "largest_strain_of_either_grain_in_the_plane_percent": 0.0, "r²SCAN_lattice_constants_A": [3.151, 3.151, 3.151]}, "guests_per_nm2": 0.67, "segregation_energy_eV": {"r²SCAN": -1.15, "PBEsol": -1.15, "RPBE": -1.05}, "resistance": {"r²SCAN": {"specific_resistance_fOhm_m2": 0.972, "conductance_per_fOhm_m2": 0.5491, "perfect_crystal's_ballistic_conductance_per_fOhm_m2": {"lower grain": 1.19, "upper grain": 1.17}, "percent_of_channels_reflected": {"lower grain": 53.7, "upper grain": 53.0}, "percent_that_must_reflect_for_want_of_a_channel_at_the_same_wavevector_of_this_cell": {"lower grain": 6.0, "upper grain": 4.0}, "change_in_the_resistance_on_every_other_k_point_percent": 0.3}, "PBEsol": {"specific_resistance_fOhm_m2": 0.93, "conductance_per_fOhm_m2": 0.5708, "perfect_crystal's_ballistic_conductance_per_fOhm_m2": {"lower grain": 1.22, "upper grain": 1.21}, "percent_of_channels_reflected": {"lower grain": 53.4, "upper grain": 52.7}, "percent_that_must_reflect_for_want_of_a_channel_at_the_same_wavevector_of_this_cell": {"lower grain": 5.0, "upper grain": 4.0}, "change_in_the_resistance_on_every_other_k_point_percent": 0.5}, "LAK": {"specific_resistance_fOhm_m2": 1.03, "conductance_per_fOhm_m2": 0.5234, "perfect_crystal's_ballistic_conductance_per_fOhm_m2": {"lower grain": 1.15, "upper grain": 1.13}, "percent_of_channels_reflected": {"lower grain": 54.3, "upper grain": 53.6}, "percent_that_must_reflect_for_want_of_a_channel_at_the_same_wavevector_of_this_cell": {"lower grain": 6.0, "upper grain": 4.0}, "change_in_the_resistance_on_every_other_k_point_percent": 0.2}}, "its_range_across_methods_as_percent_of_their_mean": 10.3, "resistivity_that_one_such_boundary_across_a_line_every_10_nm_would_add_uOhm_cm": {"r²SCAN": 9.72, "PBEsol": 9.3, "LAK": 10.3}, "the_clean_boundary": {"r²SCAN_energy_J_m2": 2.03, "specific_resistance_fOhm_m2": {"r²SCAN": 0.945, "PBEsol": 0.906, "LAK": 0.999}}, "added_resistance": {"fOhm_m2": {"r²SCAN": 0.028, "PBEsol": 0.023, "LAK": 0.032}, "as_percent_of_the_clean": {"r²SCAN": 2.9, "PBEsol": 2.6, "LAK": 3.2}, "agreement": "Every method has the resistance rise.", "fOhm_m2_on_every_other_k_point": {"r²SCAN": 0.034, "PBEsol": 0.029, "LAK": 0.036}}, "the_boundary": {"about": "In r²SCAN, against the perfect crystal with as many atoms. An atom is disturbed if its dozen or so nearest neighbours lie, as a root mean square, over 0.27 Å from their places on either side. Those counts, the distances and the holes are of the host's atoms alone. A guest's neighbours reach to 1.25 times its shortest bond to another element, allowing for the atoms' sizes.", "guests": [{"height_over_the_boundary's_plane_A": 2.1, "neighbours_A": [["Mo", 1.99], ["Mo", 2.03], ["Mo", 2.13], ["Mo", 2.13], ["Mo", 2.24], ["Mo", 2.3]], "Voronoi_volume_A3": 9.9, "Bader_charge_e": -1.53}], "the_guest_in_the_bulk": {"sort": "an added atom", "neighbours_A": [["Mo", 1.95], ["Mo", 1.95], ["Mo", 2.18], ["Mo", 2.18], ["Mo", 2.18], ["Mo", 2.18]], "Voronoi_volume_A3": 9.2, "Bader_charge_e": -1.56}, "farthest_that_a_host_atom_moved_A": 0.53, "with_the_guests": {"repeat's_area_A2": 148.9, "excess_volume_A3_per_A2": 0.27, "disturbed_atoms_per_nm2": 32.2, "thickness_of_their_layer_A": 6.2, "change_in_pairs_within_3.8_A_per_nm2": {"Mo–Mo": -8.7}, "shortest_distances_A": {"Mo–Mo": {"here": 2.4, "in_the_bulk": 2.73}}, "roomiest_hole's_distance_to_its_atoms_A": {"here": 2.24, "in_the_bulk": 1.76}}, "clean": {"repeat's_area_A2": 148.9, "excess_volume_A3_per_A2": 0.23, "disturbed_atoms_per_nm2": 31.6, "thickness_of_their_layer_A": 5.2, "change_in_pairs_within_3.8_A_per_nm2": {"Mo–Mo": -7.4}, "shortest_distances_A": {"Mo–Mo": {"here": 2.39, "in_the_bulk": 2.73}}, "roomiest_hole's_distance_to_its_atoms_A": {"here": 2.23, "in_the_bulk": 1.76}}}, "structure": {"repeat_in_the_plane_A": [[9.4523, 0.0, 0.0], [-3.1508, 15.7539, 0.0]], "lower_crystal": {"fills_the_heights_below_A": -0.158, "vectors_A": [[-3.1508, 0.0, 0.0], [0.0, -15.7539, 0.0], [1.5754, -2.2055, 0.3151]], "atoms_A": [["Mo", 4.726, 7.877, 0.0]]}, "atoms_between_A": [["Mo", 4.726, 7.877, -0.005], ["Mo", -1.575, 7.877, 0.0], ["Mo", 1.576, 7.877, 0.005], ["Mo", 6.325, 5.672, 0.305], ["Mo", 3.176, 5.678, 0.307], ["Mo", 0.028, 5.671, 0.314], ["Mo", 4.76, 3.466, 0.617], ["Mo", 1.61, 3.465, 0.621], ["Mo", 7.911, 3.466, 0.622], ["Mo", 6.313, 1.254, 0.933], ["Mo", 0.011, 1.253, 0.938], ["Mo", 3.167, 1.254, 0.939], ["Mo", 4.702, 14.81, 1.265], ["Mo", -1.592, 14.809, 1.265], ["Mo", 1.552, 14.81, 1.279], ["Mo", 6.26, 12.616, 1.578], ["Mo", -0.042, 12.62, 1.587], ["Mo", 3.103, 12.608, 1.59], ["Mo", -1.613, 10.399, 1.885], ["Mo", 4.69, 10.403, 1.894], ["Mo", 1.542, 10.402, 1.907], ["Mo", 6.293, 8.18, 2.203], ["Mo", 0.008, 8.181, 2.205], ["Mo", 3.157, 8.182, 2.219], ["Mo", 7.919, 5.986, 2.524], ["Mo", 4.762, 5.994, 2.526], ["Mo", 1.618, 5.978, 2.537], ["Mo", 3.206, 3.803, 2.806], ["Mo", 6.357, 3.805, 2.809], ["Mo", 0.056, 3.793, 2.822], ["Mo", 1.609, 1.563, 3.112], ["Mo", 4.759, 1.569, 3.12], ["Mo", 7.901, 1.56, 3.124], ["Mo", 6.253, 15.111, 3.48], ["Mo", 3.09, 15.113, 3.509], ["Mo", -0.043, 15.106, 3.524], ["Mo", -1.65, 12.939, 3.782], ["Mo", 4.643, 12.943, 3.782], ["Mo", 1.491, 12.971, 3.828], ["Mo", -0.075, 10.756, 4.056], ["Mo", 6.221, 10.734, 4.058], ["Mo", 3.076, 10.719, 4.094], ["Mo", -1.597, 8.478, 4.351], ["Mo", 1.619, 8.457, 4.406], ["Mo", 4.715, 8.493, 4.432], ["Mo", 6.395, 6.275, 4.768], ["Mo", 3.239, 6.283, 4.783], ["Mo", 0.092, 6.251, 4.812], ["Mo", 4.858, 4.142, 5.009], ["Mo", 8.012, 4.126, 5.023], ["Mo", 1.706, 4.101, 5.037], ["Mo", 3.269, 1.896, 5.199], ["Mo", 0.114, 1.864, 5.214], ["Mo", 6.382, 1.897, 5.216], ["Mo", -1.714, 15.397, 5.732], ["Mo", 4.496, 15.372, 5.745], ["Mo", 1.394, 15.393, 6.012], ["Mo", 6.106, 13.297, 6.023], ["Mo", 2.907, 13.239, 6.091], ["Mo", -0.228, 13.268, 6.158], ["Mo", 1.404, 11.021, 6.203], ["Mo", -1.767, 11.075, 6.214], ["Mo", 4.562, 11.103, 6.214], ["Mo", -0.072, 8.792, 6.328], ["Mo", 6.29, 8.761, 6.477], ["Mo", 3.209, 8.748, 6.65], ["Mo", 4.976, 6.582, 7.126], ["Mo", -1.312, 6.604, 7.188], ["Mo", 8.14, 2.038, 7.228], ["Mo", 3.47, 4.329, 7.232], ["Mo", 1.832, 6.416, 7.251], ["Mo", 6.636, 4.45, 7.264], ["Mo", 0.302, 4.216, 7.282], ["Mo", 1.972, 1.938, 7.289], ["Mo", 5.085, 2.23, 7.357], ["Mo", 5.638, 15.39, 8.223], ["Mo", 1.134, 8.858, 8.4], ["Mo", -1.536, 9.533, 8.441], ["Mo", 2.679, 11.077, 8.459], ["Mo", 5.284, 10.215, 8.464], ["Mo", 6.839, 12.445, 8.475], ["Mo", 4.209, 13.235, 8.479], ["Mo", 0.012, 11.772, 8.517], ["Mo", 1.55, 13.977, 8.585], ["Mo", -1.122, 14.78, 8.646], ["Mo", 6.217, 0.371, 8.916], ["Mo", 3.551, 1.104, 9.233], ["Mo", 0.729, 1.945, 9.425], ["Mo", 7.605, 2.834, 9.481], ["Mo", 2.368, 4.184, 9.57], ["Mo", 5.016, 3.487, 9.591], ["Mo", -0.233, 4.996, 9.681], ["Mo", 4.011, 6.37, 9.716], ["Mo", 6.592, 5.701, 9.719], ["C", -2.814, 15.671, 9.925], ["Mo", 1.465, 7.04, 10.124], ["Mo", -1.128, 7.8, 10.217], ["Mo", 5.701, 8.49, 10.251], ["Mo", 3.138, 9.275, 10.422], ["Mo", 0.507, 10.079, 10.599], ["Mo", -2.124, 10.804, 10.649], ["Mo", 4.712, 11.517, 10.678], ["Mo", 2.086, 12.273, 10.765], ["Mo", -0.558, 13.004, 10.832], ["Mo", 6.271, 13.782, 10.837], ["Mo", 3.618, 14.453, 10.956], ["Mo", 1.027, 15.158, 11.13], ["Mo", 8.307, 0.851, 11.325], ["Mo", 1.668, 0.184, 11.436], ["Mo", 5.659, 1.612, 11.478], ["Mo", 3.037, 2.389, 11.63], ["Mo", 0.386, 3.115, 11.739], ["Mo", 7.207, 3.847, 11.827], ["Mo", 4.577, 4.6, 11.898], ["Mo", 1.97, 5.307, 12.017], ["Mo", -0.662, 6.035, 12.147], ["Mo", 6.179, 6.765, 12.22], ["Mo", 3.587, 7.513, 12.343], ["Mo", 0.969, 8.252, 12.499], ["Mo", -1.657, 8.99, 12.588], ["Mo", 5.203, 9.724, 12.68], ["Mo", 2.603, 10.473, 12.789], ["Mo", -0.036, 11.221, 12.894], ["Mo", 6.784, 11.955, 12.974], ["Mo", 4.177, 12.691, 13.042], ["Mo", 1.546, 13.417, 13.161], ["Mo", -1.095, 14.127, 13.294], ["Mo", 5.717, 14.877, 13.361], ["Mo", 3.089, 15.607, 13.463], ["Mo", 3.633, 0.592, 13.633], ["Mo", 0.946, 1.327, 13.728], ["Mo", 7.759, 2.047, 13.8], ["Mo", 5.146, 2.787, 13.914], ["Mo", 2.522, 3.528, 14.026], ["Mo", -0.117, 4.261, 14.13], ["Mo", 6.709, 4.995, 14.233], ["Mo", 4.101, 5.732, 14.332], ["Mo", 1.485, 6.465, 14.451], ["Mo", -1.14, 7.201, 14.557], ["Mo", 5.699, 7.944, 14.663], ["Mo", 3.094, 8.684, 14.772], ["Mo", 0.472, 9.426, 14.881], ["Mo", 7.297, 10.16, 14.984], ["Mo", 4.677, 10.902, 15.083], ["Mo", 2.064, 11.637, 15.186], ["Mo", -0.567, 12.365, 15.292], ["Mo", 6.244, 13.098, 15.385], ["Mo", 3.613, 13.837, 15.48], ["Mo", 0.998, 14.566, 15.601], ["Mo", -1.65, 15.296, 15.707]], "upper_crystal": {"fills_the_heights_above_A": 15.759, "vectors_A": [[-9.4523, 0.0, 0.0], [3.1508, -15.7539, 0.0], [-2.6256, 0.7352, 0.105]], "atoms_A": [["Mo", 1.501, -0.458, 15.707]]}}, "run_times": ["relaxations of the guest in the boundary's holes, on the learned potential PET-MAD (296 atoms): 658 s on 32 vCPUs (AMD EPYC).", "r²SCAN relaxation of the boundary with its guest, in our DFT code (296 atoms): 38 s on one H200.", "r²SCAN single points of the grains' perfect crystals, in our DFT code, 2 runs (1 atoms): 7 to 11 s each on one H200.", "r²SCAN relaxation of the clean boundary, in our DFT code (294 atoms): 13 s on one H200.", "relaxations of the guest in the perfect crystal's holes, on the learned potential PET-MAD (145 atoms): 44 s on 32 vCPUs (AMD EPYC).", "r²SCAN relaxation of the guest in the perfect crystal, in our DFT code, 2 runs (144 to 145 atoms): 14 to 24 s each on one H200.", "r²SCAN single point of the perfect supercell, in our DFT code, 2 runs (144 atoms): 8 to 79 s each on one H200.", "r²SCAN single point of the guest in the perfect crystal, in our DFT code (145 atoms): 89 s on one H200.", "PBEsol relaxation of the bulk, in our DFT code (1 atoms): 7 s on 16 vCPUs (AMD EPYC).", "PBEsol single point of the guest in the perfect crystal, in our DFT code (145 atoms): 55 s on one H200.", "PBEsol single point of the perfect supercell, in our DFT code (144 atoms): 38 s on one H200.", "RPBE relaxation of the bulk, in our DFT code (1 atoms): 9 s on 16 vCPUs (AMD EPYC).", "RPBE single point of the guest in the perfect crystal, in our DFT code (145 atoms): 60 s on one H100.", "RPBE single point of the perfect supercell, in our DFT code (144 atoms): 38 s on one H200.", "r²SCAN single point of the bicrystal with its guests, in our DFT code (296 atoms): 163 s on one H200.", "PBEsol single point of the bicrystal with its guests, in our DFT code (296 atoms): 90 s on one H200.", "PBEsol single points of the grains' perfect crystals, in our DFT code (1 atoms): 12 s on one H200.", "RPBE single point of the bicrystal with its guests, in our DFT code (296 atoms): 89 s on one H200.", "RPBE single points of the grains' perfect crystals, in our DFT code (1 atoms): 12 s on one H200.", "r²SCAN single point of the bicrystal, in our DFT code (294 atoms): 154 s on one H200.", "PBEsol single point of the bicrystal, in our DFT code (294 atoms): 83 s on one H200.", "RPBE single point of the bicrystal, in our DFT code (294 atoms): 97 s on one H100.", "r²SCAN transmission in our DFT code, 2 runs (436 to 437 atoms): 488 to 521 s each on one H200.", "PBEsol transmission in our DFT code, 2 runs (436 to 437 atoms): 451 to 452 s each on one H200.", "LAK transmission in our DFT code, 2 runs (436 to 437 atoms): 552 to 591 s each on one H200.", "r²SCAN relaxation of the boundary with its guests taken out again, in our DFT code (294 atoms): 31 s on one H200."]}